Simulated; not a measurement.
{"formula": "C12H8Br2N2O2", "space_group": "P2_1/c", "property": "band gap", "method": {"name": "HSE06, without phonons or spin–orbit coupling, but for the values that name the coupling", "program": "dft", "known_error": ""}, "notes": ["Coordinates of k are in the reciprocal axes of the conventional cell."], "caution": "The crystal's structure or ground state is in some doubt; see the notes after the results.", "structure": {"cell": {"a": 12.947, "b": 3.746, "c": 12.484, "beta": 103.96}, "sites": [["C", "4e", 0.1298, 0.1037, 0.3668], ["C", "4e", 0.1348, 0.0099, 0.4753], ["C", "4e", 0.2192, 0.0515, 0.3259], ["C", "4e", 0.2264, 0.6278, 0.0445], ["C", "4e", 0.3094, 0.6008, 0.8937], ["C", "4e", 0.315, 0.6891, 1.0029], ["H", "4e", 0.0585, 0.2194, 0.315], ["H", "4e", 0.2168, 0.1288, 0.2419], ["H", "4e", 0.2274, 0.6913, 0.1293], ["H", "4e", 0.3864, 0.6945, 0.5544], ["O", "4e", 0.0583, 0.2351, 0.1093], ["N", "4e", 0.0459, 0.075, 0.5233], ["Br", "4e", 0.4274, 0.7026, 0.8332]], "relaxed_in": "r²SCAN+rVV10", "starting_structure": "a measured one from the Crystallography Open Database"}, "values": {"band_gap_eV": 3.0, "gap_type": "indirect, but nearly direct", "valence_top_at": "zone-boundary point k = (0.5, 0.5, 0)", "conduction_bottom_at": "zone-boundary point k = (0, 0.5, 0.5)", "least_direct_gap_eV": 3.01, "least_direct_gap_at": "zone-boundary point k = (0.5, 0.5, −0.5)", "band_gap_with_spin_orbit_eV": 3.0}, "ground_state": {"method": "r²SCAN+rVV10", "program": "dft", "energy_above_hull_meV_per_atom": 491, "band_gap_eV": 2.16, "magnetic_order": "none"}, "notes_on_the_results": {"notes": ["Spin–orbit coupling doesn't change the gap in r²SCAN on this structure, and so is taken not to change HSE06's.", "The remaining notes are on the crystal's structure and ground state.", "Another structure of this formula, a measured one (COD 2208827) in space group P2_1/c too, made of separate C₆H₄ONBr molecules, lies 124 meV per atom below the crystal."]}, "run_times": {"this_property": ["HSE06 single point with band energies (52 atoms, 18 k-points, bands at 6 k-points): 55 s on 32 vCPUs (Intel Xeon).", "r²SCAN single point, 2 runs (52 atoms): 9 s (18 k-points) and 12 s (60 k-points) on 16 vCPUs (Intel Xeon).", "r²SCAN single point with band energies, 2 runs (52 atoms, 18 k-points): 16 s (bands at 31 k-points) and 34 s (bands at 71 k-points) on 16 vCPUs (Intel Xeon).", "r²SCAN+SOC single point with band energies (52 atoms, 18 k-points, with a search for the band edges over many further k-points): 31 s on 16 vCPUs (Intel Xeon).", "Together these used 57 vCPU-minutes.", "Of these, the runs added for a study of the band edges with spin–orbit coupling (methods run: r²SCAN, r²SCAN+SOC) used 27 vCPU-minutes.", "A calculation may also rest on runs that weren't added for it."]}}